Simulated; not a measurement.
{"formula": "Ti2Rh3Sn2", "space_group": "R3m", "property": "electric field gradients and quadrupole couplings", "method": {"name": "r²SCAN", "program": "dft", "known_error": "In our tests on 74 crystals, none a known magnet or with a U, 83 quadrupole couplings lay typically 10% from the measured ones, but small ones can be far off, and in four salts with nearly degenerate d orbitals Fe's Mössbauer splittings were mostly 1.6 to 3 times too large."}, "notes": ["The gradients are for atoms at rest. Vzz is the tensor's principal value of largest size. A coupling is the size of eQVzz/h, for the isotope's tabulated quadrupole moment Q (Stone, IAEA, INDC(NDS)-0833, 2021). A site's number counts its element's sites in the structure's order.", "Spin–orbit coupling is left out, which can move the gradients at and beside Sn. In our tests it moved some heavy elements' by next to nothing, and Bi's in Bi₂Se₃ by over half.", "The gradients are those of the magnetic state, whose order, uneven filling of the orbitals or slight distortion can give a site a gradient or an asymmetry that the structure's symmetry forbids. Where it makes a site's atoms differ, the largest is given. An NQR line leaves out the hyperfine field of that order, which would split it.", "The remaining notes are on the crystal's structure and ground state.", "The magnetic orders were compared without spin–orbit coupling, which is strong on Rh, and can change which is lowest."], "caution": "The crystal's structure or ground state is in some doubt; see the notes after the results.", "structure": {"cell": {"a": 4.397, "c": 21.418}, "sites": [["Ti", "3a", 0, 0, 0], ["Ti", "3a", 0, 0, 0.4928], ["Rh", "3a", 0, 0, 0.1237], ["Rh", "3a", 0, 0, 0.6192], ["Rh", "3a", 0, 0, 0.8712], ["Sn", "3a", 0, 0, 0.2524], ["Sn", "3a", 0, 0, 0.7425]], "relaxed_in": "r²SCAN", "starting_structure": "a guess, made by putting other elements into another crystal's structure, and relaxing or resizing it with learned potentials"}, "values": {"sites": {"Ti1": {"Vzz_1e21_V_per_m2": -4.46, "asymmetry": 0.0, "Vzz_axis": "along c (towards a neighbouring Rh)", "isotope": "49Ti", "quadrupole_coupling_size_MHz": 26.6, "highest_NQR_line_MHz": 5.71}, "Ti2": {"Vzz_1e21_V_per_m2": 4.19, "asymmetry": 0.0, "Vzz_axis": "along c (towards a neighbouring Rh)", "isotope": "49Ti", "quadrupole_coupling_size_MHz": 25.0, "highest_NQR_line_MHz": 5.36}, "Rh1": {"Vzz_1e21_V_per_m2": 1.5, "asymmetry": 0.0}, "Rh2": {"Vzz_1e21_V_per_m2": -0.66, "asymmetry": 0.0}, "Rh3": {"Vzz_1e21_V_per_m2": -0.6, "asymmetry": 0.0}, "Sn1": {"Vzz_1e21_V_per_m2": 8.99, "asymmetry": 0.0}, "Sn2": {"Vzz_1e21_V_per_m2": -6.24, "asymmetry": 0.0}}}, "ground_state": {"method": "r²SCAN", "program": "dft", "energy_above_hull_meV_per_atom": 0, "magnetic_order": "ferromagnetic"}, "notes_on_the_results": {"notes": ["At Rh1, Rh2, Rh3, Sn1 and Sn2, a coarser mesh of k-points may change the gradient by up to a quarter, or by 0.04 × 10²¹ V/m² where it is small.", "The remaining notes are on the crystal's structure and ground state.", "DFT often gives a metal weak moments that the real one lacks, so this one's may not be real."]}, "run_times": {"this_property": ["r²SCAN single point with electric field gradients, 2 runs (7 atoms, spin-polarised): 58 s (1,728 k-points) and 1.8 min (4,000 k-points) on 16 vCPUs (AMD EPYC)."]}}